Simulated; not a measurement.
{"formula": "Pb8MnFe2F24", "space_group": "P2_1/c", "property": "Bader charges", "method": {"name": "r²SCAN+U (U = 1.7 eV on Mn and 2.5 eV on Fe), with Bader's analysis of the density", "program": "our DFT code", "known_error": "In our tests on over 100 crystals, our DFT code's and VASP's mean charges of an element differed by 0.01 e in the median, and by about 0.3 e at most, in perchlorates, where our DFT code's match a calculation with all the electrons."}, "notes": ["A Bader charge is not an oxidation state: in a salt it's usually smaller, and in an alloy it also counts how the atoms share the space.", "Our own script averages the atoms' charges, and gives any maximum of the density on a bond between two like atoms of a non-metal or metalloid to those atoms.", "The values leave out spin–orbit coupling.", "The remaining notes are on the crystal's structure and ground state.", "In our tests on five chlorides and bromides, the gap in r²SCAN with a U was up to 1.5 eV too narrow. We have tested no fluoride, whose gap may be several eV too narrow.", "r²SCAN+U can choose the wrong magnetic order, or give one to a crystal that really has none."], "caution": "The crystal's structure or ground state is in some doubt; see the notes after the results.", "structure": {"cell": {"a": 9.394, "b": 5.63, "c": 20.142, "beta": 104.83}, "sites": [["Pb", "4e", 0.0969, -0.001, 0.8217], ["Pb", "4e", 0.1737, 0.0257, 0.6316], ["Pb", "4e", 0.3593, 0.5255, 0.7759], ["Pb", "4e", 0.439, 0.5029, 0.5878], ["Mn", "2a", 0, 0, 0], ["Fe", "4e", 0.2526, 0.5013, 0.9538], ["F", "4e", 0.1087, 0.6856, 0.9869], ["F", "4e", 0.1288, 0.2164, 0.9508], ["F", "4e", 0.1263, 0.7415, 0.2266], ["F", "4e", 0.1305, 0.246, 0.2282], ["F", "4e", 0.1355, 0.5708, 0.8603], ["F", "4e", 0.1402, 0.0577, 0.0959], ["F", "4e", 0.3427, 0.0713, 0.5491], ["F", "4e", 0.3564, 0.561, 0.321], ["F", "4e", 0.3687, 0.7125, 0.457], ["F", "4e", 0.3782, 0.1818, 0.4114], ["F", "4e", 0.3892, 0.2396, 0.6836], ["F", "4e", 0.3915, 0.7485, 0.1806]], "relaxed_in": "r²SCAN+U (U = 1.7 eV on Mn and 2.5 eV on Fe)", "starting_structure": "a measured one from the Crystallography Open Database"}, "values": {"mean_charges_e": {"Pb": 1.63, "Mn": 1.68, "Fe": 2.13, "F": -0.79}, "mean_basin_volumes_Å3": {"Pb": 20.6, "Mn": 9.6, "Fe": 7.3, "F": 13.6}}, "ground_state": {"method": "r²SCAN+U", "program": "our DFT code", "energy_above_hull_meV_per_atom": 0, "magnetic_order": "ferrimagnetic", "kind_of_order_is_decided_in_this_method": false}, "notes_on_the_results": {"notes": ["The remaining notes are on the crystal's structure and ground state.", "The magnetic order is undecided, since the lowest states are too close to rank with confidence."]}, "run_times": {"this_property": ["Our DFT code, r²SCAN+U single point with Bader charges (70 atoms, 40 k-points, spin-polarised): 6.3 min on 16 vCPUs (Intel Xeon)."]}}